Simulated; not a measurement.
{"formula": "CsLi2Cl3", "space_group": "Pbcn", "property": "large polarons", "method": {"name": "r²SCAN+rVV10, by Fröhlich's model and Feynman's solution of it, from the band masses, the Born charges and the vibrations at Γ, with the response to a field in r²SCAN", "program": "dft", "known_error": "In our tests on six simple semiconductors and halides, the electrons' coupling lay within 20% of the value that follows from measurements in five (listed by Devreese, arXiv:cond-mat/0004497) and was half of it in CuCl (whose measured phonon we took from memory), and holes, edges of d or f bands and compounds of Pb, Bi or Po weren't tested."}, "notes": ["Masses are in electron masses, at the polar phonons' energy from each band edge, and α is the Fröhlich coupling. The model leaves out short-range forces, which can trap a carrier whatever its α.", "Here k is in the reciprocal vectors of the cell that is given.", "The remaining notes are on the crystal's structure and ground state.", "The gap of a halide in r²SCAN+rVV10 is typically 25 to 35% too narrow, by our tests."], "caution": "Some of these results are doubtful; see the notes after them.", "values": {"electron_frohlich_coupling": 3.82, "electron_polaron_binding_meV": 96, "electron_polaron_mass_m_e": 1.0, "hole_frohlich_coupling": 9.88, "hole_polaron_binding_meV": null, "hole_polaron_mass_m_e": null, "mean_longitudinal_polar_phonon_meV": 24}, "structure": {"cell": {"a": 12.282, "b": 7.302, "c": 6.75}, "sites": [["Cs", "4c", 0, 0.1893, 0.25], ["Li", "8d", 0.1864, 0.3526, 0.7378], ["Cl", "4c", 0, 0.6786, 0.25], ["Cl", "8d", 0.2436, 0.0992, 0.5557]], "relaxed_in": "r²SCAN+rVV10", "starting_structure": "a calculated one from the Materials Project"}, "ground_state": {"method": "r²SCAN+rVV10", "program": "dft", "energy_above_hull_meV_per_atom": 1, "magnetic_order": "none"}, "notes_on_the_results": {"notes": ["ε∞ is 2.52 and ε₀ is 6.03, and 1/ε∞ − 1/ε₀, as a mean over directions, is 0.230. The longitudinal polar modes that screen most lie between 10 and 55 meV. One mean stands for them only roughly.", "Electrons, at Γ: the conductivity mass is 0.42, and α uses ⟨√m⟩² = 0.42. Summed over the polar modes, α is 3.82, and with a mean phonon of 24 meV the length √(ħ/2mω) is 19.6 Å. The polaron is bound by 96.3 meV, and its mass is 1.0.", "Holes, at Γ: the conductivity mass is 1.9, and α uses ⟨√m⟩² = 2.8, over 2 bands. Summed over the polar modes, α is 9.88, and with a mean phonon of 24 meV the length √(ħ/2mω) is 7.5 Å. The polaron is bound by 316 meV, and its mass is 1500. With the band's anisotropy, the coupling is taken to add to the polaron's mass as α = 14.89 would in a round band. The bands' mixing, which is left out, would make the polaron heavier. By direction and band, the masses run from about 0.56 to 11 or more, so one mass stands for them only roughly. The polaron's binding and mass count as no value, since so strongly coupled a carrier may well trap itself and hop, which a large polaron's model doesn't describe. Another valley at a point near k = (0, 0.41, 0), 0.07 eV further from the gap, is left out.", "The lowest vibration at Γ, at 20 cm⁻¹, is too near zero to tell whether the crystal would distort."]}, "run_times": {"this_property": ["r²SCAN+rVV10 finite-difference Γ-point phonons with their ground state (24 atoms, 18 k-points): 2.0 min on 16 vCPUs (Intel Xeon).", "r²SCAN DFPT permittivity and Born charges with their ground state (24 atoms, 18 k-points, further k-points of its own for the field's response): 12 s on 16 vCPUs (AMD EPYC).", "r²SCAN+rVV10 single point with band energies, 4 runs (24 atoms, 18 k-points): from 5 s (bands at 6 k-points) to 26 s (bands at 56 k-points) on 16 vCPUs, summing to 46 s.", "Together these used 47 vCPU-minutes."]}}